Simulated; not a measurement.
{"formula": "Zr2FeNiSb2", "space_group": "R3m", "property": "piezoelectric response", "method": {"name": "r²SCAN, from the Berry phases and stresses of strained cells, the Born charges and the vibrations at Γ, at 0 K", "program": "dft", "known_error": "In our tests of r²SCAN on three crystals like wurtzite, d₃₃ was 2 to 20% from the measured one, and a soft crystal's coefficients, or those whose electrons' and atoms' parts largely cancel, can be much further off."}, "notes": ["The coefficients are the independent ones of one domain, in Voigt's notation, with x along a and y in the plane of a and b. e is for a held strain, and d for a free crystal. Both change sign in the inverted crystal.", "The values leave out spin–orbit coupling."], "caution": "The crystal's structure or ground state is in some doubt; see the notes after the results.", "values": {"largest_longitudinal_e_C_per_m2": 0.57, "largest_longitudinal_d_pC_per_N": 3.9, "largest_shear_d_pC_per_N": 7.1, "size_of_hydrostatic_d_pC_per_N": 1.0, "largest_longitudinal_g_mV_m_per_N": 15.2, "largest_thickness_coupling_k2_percent": 0.6, "largest_shear_thickness_coupling_k2_percent": 1.3, "largest_clamped_film_e31f_C_per_m2": 0.68, "largest_harvesting_figure_GPa": 1.8, "e_C_per_m2": {"e15": 0.18, "e22": 0.47, "e31": 0.26, "e33": -0.08}, "d_pC_per_N": {"d15": 3.1, "d22": 3.2, "d31": 1.1, "d33": -1.2}, "elastic_constants_GPa": {"C11": 244, "C12": 83.3, "C13": 91.6, "C33": 235, "C44": 90.0, "C14": 15.1}}, "structure": {"cell": {"a": 4.32, "c": 20.992}, "sites": [["Zr", "3a", 0, 0, 0], ["Zr", "3a", 0, 0, 0.4947], ["Fe", "3a", 0, 0, 0.1198], ["Ni", "3a", 0, 0, 0.6233], ["Sb", "3a", 0, 0, 0.2454], ["Sb", "3a", 0, 0, 0.7497]], "relaxed_in": "r²SCAN", "starting_structure": "a calculated one, made by putting other elements into a structure from the Materials Project or the Crystallography Open Database and relaxing it with the learned potential PET-OMat"}, "ground_state": {"method": "r²SCAN", "program": "dft", "energy_above_hull_meV_per_atom": 0, "magnetic_order": "none"}, "notes_on_the_results": {"notes": ["The longitudinal e is largest in size along (x, y, z) = (0.00, 0.95, 0.31), at +0.57 C/m². Of that, +0.26 comes from the electrons with the atoms held, and +0.31 from the atoms' shifts, to which the vibration at 241 cm⁻¹ (74% Fe and 18% Zr, by kinetic energy) gives +0.26.", "A plate's most nearly longitudinal thickness vibration has a coupling k² of up to 0.6%, with the plate's normal along (x, y, z) = (0.00, 0.95, 0.32). Along it, the static permittivity with the cell held is 28.7, and the stiffness against stretching is 232 GPa. A shear thickness vibration's k² is up to 1.3%, with the normal along a. Its motion is along (x, y, z) = (0.00, 0.81, −0.59), with an e of 0.48 C/m² in size and a stiffness at zero field of 69.2 GPa. The static permittivity along that normal is 28.7.", "In a film that its substrate holds in the plane, the transverse coefficient e₃₁,f, which is the charge on its faces for a stretch in the plane, is up to 0.68 C/m² in size, with the film's normal along (x, y, z) = (0.00, −1.00, 0.05). With that normal, e₃₁,f is +0.68 C/m² for a stretch along (x, y, z) = (1.00, 0.00, 0.00), against +0.15 for one across that. Of the +0.68, +0.31 comes from the electrons with the atoms held, and +0.37 from the atoms' shifts, to which the vibration at 241 cm⁻¹ (74% Fe and 18% Zr, by kinetic energy) gives +0.35. The harvesting figure e₃₁,f²/ε is up to 1.8 GPa, with the normal along (x, y, z) = (0.00, −1.00, 0.05), where the film's relative permittivity is 28.9.", "In size, the largest longitudinal d is 3.9 pC/N, along (x, y, z) = (0.00, 0.95, 0.30). The largest voltage coefficient g of a plate with electrodes on its faces, which is d over the free crystal's permittivity, both along its normal, is 15.2 mV m/N, along (x, y, z) = (0.00, 0.95, 0.30). The largest shear coefficient of any cut is 7.1 pC/N in size, with the field along a, and the shear in a plane that contains the field. The hydrostatic coefficient, which is the polarisation that an equal pressure on all sides gives, is 1.0 pC/N in size. For a field along the polar axis, in whichever sense gives the larger result, the least of the three principal strain coefficients is −1.1 pC/N.", "The remaining notes are on the crystal's structure and ground state.", "Without spin–orbit coupling, a narrow gap in r²SCAN of a compound of Sb, Te, Hg or Tl can be too wide as well as too narrow."]}, "run_times": {"this_property": ["r²SCAN DFPT Γ-point phonons, permittivity and Born charges with their ground state (6 atoms, 196 k-points, further k-points of its own for the field's response): 22 s on 16 vCPUs (AMD EPYC).", "r²SCAN single point with Berry-phase polarisation, 5 runs (6 atoms, 8×8×8 k-mesh): 20 to 34 s each on 4 vCPUs (AMD EPYC), summing to 2.6 min.", "Together these used 16 vCPU-minutes."]}}